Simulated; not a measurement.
{"what": "The passage of one Li atom through monolayer h-BN with a 21.8° tilt boundary of pentagons and heptagons, with B–B bonds.", "series": ["Metals through monolayer h-BN with a 21.8° tilt boundary of pentagons and heptagons, with B–B bonds (the metal changes)", "Li through openings in monolayer h-BN (the opening changes)"], "method": "Plane-wave PAW DFT in our DFT code, with a smooth cutoff about 510 eV, Gaussian smearing of 0.01 eV, a dipole correction and a search for lower electronic states at each minimum and top. Structures, and every value that names no other method, are from r²SCAN+rVV10 on Γ alone, at its own lattice constant. The values of HSE06+rVV10, rev-vdW-DF2, RPBE are single points at those structures, and not their own minima or saddles. HSE06's rVV10 has our DFT code's own fitted damping. RPBE has no dispersion. The periodic cell is neutral, with one guest, and the sheet free-standing, with no substrate, metal film or field. Energies are static, with no zero-point or thermal terms, and with collinear spin and no spin–orbit coupling.", "search": "The learned potential PET-MAD-S 1.6 proposed the structures: it dropped the atom on up to ten spots of each face (or of one, where they're alike) and put it at 16 random places in the sheet, all within 2.3 Å of the defect's middle, and relaxed 7 ways through, of which 1 had its minima relaxed in DFT. The minima and tops given here were then relaxed in r²SCAN+rVV10, with every atom free and the cell fixed, the tops by a climbing elastic band. The atom was also dropped into the widest channel in r²SCAN+rVV10 itself. The path is the lowest over all those hops, which may be joined through copies by symmetry. Hops that looked far lower than the highest weren't climbed. No path was tried on which the atom stays behind in place of one of the sheet's, so a lower route may exist.", "lab_check": "The barriers are unchecked, as we found no measured one for a metal's passage through a known opening. Against related measurements, mostly on supported sheets or bulk crystals, r²SCAN+rVV10 missed two of our marks. Taking a top under the free atom's energy plus 0.3 eV as passable, it gave 4 of 5 reported outcomes (3 of them inferred with DFT's help), but not the only one that was blocked, Au at bilayer silica. For K on graphene it gave a binding 46% (0.46 eV) stronger, and a height just over 7% lower, than those on graphite, against marks of 25% and 7%. It met our marks on 6 bond lengths in graphene's holes (1.2% off on average; 4 are EXAFS fits of N-doped carbon powders) and on adatoms' sites and magnetism (5 of 6 right, but not Co's site).", "known_errors": "The search can miss a lower path or minimum. A second one, with other random starts and twice the effort, moved 5 of 58 random cases' barriers by over 0.1 eV: one down by 0.4 eV (53%), and four up by 8 to 14%. Another learned potential led DFT to a barrier over 0.1 eV lower in 2 of 27 (by 4 to 5%), and to such a deeper minimum in 1 of 28 (by 7% of its binding). Cells about twice as large moved 10 barriers by 0.05 eV on average (1.5% of their mean, but 45% of the smallest), and their binding energies by up to 7%, though the cases that depend most on the k-mesh weren't among them. In 4 cases VASP, on the same structures, differed by up to 0.02 eV in the barrier (at most 8%) and up to 0.13 eV in the binding energy (29% of that one).", "definitions": "A minimum counts if the guest has pulled none of the sheet's atoms from its place and lies within 3.1 Å of the defect's axis, or else only where no other was found. A landing is the lowest such one that an atom dropped from that side relaxed into, which can lie within the sheet, or at which the proposed paths stopped at over 0.5 Å from the middle on that side, if the way from there has the same top. A barrier is the path's top over that landing, so it leaves out the energy to get away again afterwards. The binding energy is the free atom's and the empty sheet's, less that of the deepest minimum that counts, which needn't lie on the path. A height is over the sheet's middle plane, as that lies about the atom. The solid metal is bcc Li.", "empty_sheet": {"cell": "B48N48", "unstrained_lattice_constant_A": 2.499, "faces_are_alike": false, "widest_straight_channel_radius_to_the_nuclei_A": 1.59, "buckling_A": 2.13, "cell_moment_muB": {"r²SCAN+rVV10": 0.0, "HSE06+rVV10": 0.0, "rev-vdW-DF2": 0.0, "RPBE": 0.0}, "highest_filled_and_lowest_empty_level_from_the_upper_vacuum_eV": {"r²SCAN+rVV10": [-5.38, -2.05], "HSE06+rVV10": [-5.95, -1.81]}, "about": "The cell holds two opposed boundaries, 9.7 Å apart, and its sides were relaxed before the guest came. The second has the other element's like bonds, and the levels can be its."}, "free_atom_moment_muB": {"r²SCAN+rVV10": 1.0, "HSE06+rVV10": 1.0, "rev-vdW-DF2": 1.0, "RPBE": 1.0}, "energies": {"barrier_from_above_eV": {"r²SCAN+rVV10": 2.6, "HSE06+rVV10": 2.59, "rev-vdW-DF2": 2.62, "RPBE": 2.64}, "barrier_from_below_eV": {"r²SCAN+rVV10": 2.33, "HSE06+rVV10": 2.32, "rev-vdW-DF2": 2.35, "RPBE": 2.33}, "binding_energy_eV": {"r²SCAN+rVV10": 0.87, "HSE06+rVV10": 0.8, "rev-vdW-DF2": 0.83, "RPBE": 0.62}, "top_over_the_free_atom_eV": {"r²SCAN+rVV10": 1.73, "HSE06+rVV10": 1.79, "rev-vdW-DF2": 1.78, "RPBE": 2.02}, "deepest_minimum_over_the_solid_metal_eV": {"r²SCAN+rVV10": 0.75}, "top_over_the_solid_metal_eV": {"r²SCAN+rVV10": 3.35}, "deepest_minimum_over_an_adatom_on_the_perfect_sheet_eV": {"r²SCAN+rVV10": -0.72, "HSE06+rVV10": -0.66, "rev-vdW-DF2": -0.66, "RPBE": -0.68}, "top_over_an_adatom_on_the_perfect_sheet_eV": {"r²SCAN+rVV10": 1.88, "HSE06+rVV10": 1.93, "rev-vdW-DF2": 1.96, "RPBE": 1.96}}, "agreement": {"barrier_from_above": "The 4 functionals span 0.05 eV (2% of r²SCAN+rVV10's value), and agree on the sign.", "binding_energy": "The 4 functionals span 0.25 eV (29% of r²SCAN+rVV10's value), and agree on the sign.", "top_over_the_free_atom": "The 4 functionals span 0.29 eV (17% of r²SCAN+rVV10's value), and agree on the sign."}, "rates": {"about": "log₁₀ of the passages a second of an atom at the upper landing, by Arrhenius's law with an assumed, and not calculated, attempt frequency of 10¹³ per second. It leaves out getting away on the far side, and the atom's leaving by easier ways.", "at_100_C": {"r²SCAN+rVV10": -22.1, "HSE06+rVV10": -22.0, "rev-vdW-DF2": -22.4, "RPBE": -22.7, "spread_in_decades": 0.7}, "at_400_C": {"r²SCAN+rVV10": -6.5, "HSE06+rVV10": -6.4, "rev-vdW-DF2": -6.6, "RPBE": -6.8, "spread_in_decades": 0.4}}, "landing_from_above": {"height_A": 1.97, "nearest_neighbours_A": {"N": [2.11, 2.11], "B": [2.24, 2.24, 2.24]}, "guest_hirshfeld_moment_muB": 0.15, "guest_bader_charge_e": 0.88, "largest_move_of_a_sheet_atom_A": 0.09, "cell_moment_muB": {"r²SCAN+rVV10": 1.0, "HSE06+rVV10": 1.0, "rev-vdW-DF2": 1.0, "RPBE": 1.0}, "highest_filled_and_lowest_empty_level_from_the_upper_vacuum_eV": {"r²SCAN+rVV10": [-2.78, -1.63], "HSE06+rVV10": [-3.05, -1.51]}}, "landing_from_below": {"height_A": -1.44, "nearest_neighbours_A": {"B": [2.18, 2.18, 2.38, 2.38], "N": [2.2, 2.2]}, "guest_hirshfeld_moment_muB": 0.07, "guest_bader_charge_e": 0.9, "largest_move_of_a_sheet_atom_A": 0.07, "cell_moment_muB": {"r²SCAN+rVV10": 1.0, "HSE06+rVV10": 1.0, "rev-vdW-DF2": 1.0, "RPBE": 1.0}, "highest_filled_and_lowest_empty_level_from_the_upper_vacuum_eV": {"r²SCAN+rVV10": [-3.0, -2.07], "HSE06+rVV10": [-3.26, -1.93]}}, "top_of_the_path": {"height_A": 0.12, "nearest_neighbours_A": {"N": [1.67, 1.83, 1.83], "B": [1.75, 1.75, 1.86, 1.86]}, "guest_hirshfeld_moment_muB": 0.06, "guest_bader_charge_e": 0.83, "largest_move_of_a_sheet_atom_A": 0.28, "cell_moment_muB": {"r²SCAN+rVV10": 1.0, "HSE06+rVV10": 1.0, "rev-vdW-DF2": 1.0, "RPBE": 1.0}, "highest_filled_and_lowest_empty_level_from_the_upper_vacuum_eV": {"r²SCAN+rVV10": [-2.93, -2.01], "HSE06+rVV10": [-3.19, -1.81]}, "energy_of_bending_the_sheet_alone_eV": 1.0}, "path": {"about": "From above to below, in r²SCAN+rVV10. Energies count from the landing from above, and the images' include the smearing's entropy.", "steps": [{"minimum_eV": 0.0, "height_A": 1.97, "nearest_neighbours_A": {"N": [2.11, 2.11], "B": [2.24, 2.24, 2.24]}}, {"hop": "not climbed, as it looked far lower than the highest"}, {"minimum_eV": 0.08, "height_A": 1.72, "nearest_neighbours_A": {"N": [2.11], "B": [2.29, 2.3, 2.48]}}, {"hop": "climbed", "top_eV": 2.6, "images_height_A": [1.72, 1.25, 0.12, -0.75, -1.37, -1.44], "images_eV": [0.08, 0.45, 2.6, 1.08, 0.32, 0.27], "images_cell_moment_muB": [1.0, 1.0, 1.0, 1.0, 1.0, 1.0]}, {"minimum_eV": 0.27, "height_A": -1.44, "nearest_neighbours_A": {"B": [2.18, 2.18, 2.38, 2.38], "N": [2.2, 2.2]}}], "crosses_this_far_from_the_axis_A": 0.1}, "structures": {"about": "Cartesian positions in Å, from r²SCAN+rVV10, of the guest and of 24 of the sheet's atoms about its way.", "cell": [[13.252, 0.0, 0.0], [0.0, 19.331, 0.0], [0.0, 0.0, 14.0]], "empty": ["N 2.84 1.18 1.08", "B 0.93 -3.14 0.40", "B 1.44 0.83 1.02", "B 1.44 -0.83 1.02", "N 0.45 -1.79 0.70", "B 3.67 0.00 1.03", "N 2.84 -1.18 1.08", "N 2.35 -3.44 0.35", "B 3.33 -2.42 0.64", "B -0.96 -1.41 0.66", "N -3.78 -1.18 1.08", "B -3.30 -2.42 0.64", "N -1.87 -2.55 0.48", "B -2.95 0.00 1.03", "N -1.51 0.00 0.80", "N -3.78 1.18 1.08", "B -3.30 2.42 0.64", "B -1.41 -3.88 0.17", "N -1.87 2.55 0.48", "B -1.41 3.88 0.17", "N 0.45 1.79 0.70", "B -0.96 1.41 0.66", "B 0.93 3.14 0.40", "B 3.33 2.42 0.64"], "landing_from_above": ["Li 2.46 0.00 2.88", "N 2.86 1.17 1.17", "B 0.92 -3.13 0.41", "B 1.42 0.80 1.07", "B 1.42 -0.81 1.07", "N 0.44 -1.80 0.72", "B 3.70 0.00 1.01", "N 2.86 -1.17 1.17", "N 2.36 -3.43 0.38", "B 3.33 -2.41 0.68", "B -0.96 -1.41 0.66", "N -3.78 -1.18 1.07", "B -3.30 -2.42 0.63", "N -1.88 -2.55 0.46", "B -2.95 0.00 1.02", "N -1.51 0.00 0.80", "N -3.78 1.18 1.08", "B -3.30 2.42 0.63", "B -1.41 -3.88 0.16", "N -1.88 2.55 0.47", "B -1.41 3.88 0.17", "N 0.44 1.80 0.72", "B -0.96 1.41 0.66", "B 0.92 3.13 0.42", "B 3.33 2.41 0.69"], "landing_from_below": ["Li 0.37 0.00 -0.66", "N 2.87 1.17 1.12", "B 0.93 -3.13 0.35", "B 1.45 0.80 1.05", "B 1.45 -0.80 1.05", "N 0.44 -1.78 0.63", "B 3.69 0.00 1.07", "N 2.87 -1.18 1.12", "N 2.35 -3.42 0.31", "B 3.33 -2.40 0.64", "B -0.97 -1.44 0.68", "N -3.78 -1.18 1.08", "B -3.30 -2.43 0.67", "N -1.88 -2.57 0.51", "B -2.95 0.00 1.01", "N -1.51 0.00 0.77", "N -3.78 1.17 1.08", "B -3.30 2.43 0.67", "B -1.41 -3.90 0.19", "N -1.88 2.57 0.51", "B -1.41 3.90 0.19", "N 0.44 1.78 0.63", "B -0.97 1.44 0.68", "B 0.93 3.13 0.36", "B 3.33 2.40 0.65"], "top_of_the_path": ["Li 0.06 0.00 0.99", "N 2.96 1.19 1.23", "B 0.93 -3.13 0.48", "B 1.58 0.83 1.27", "B 1.58 -0.83 1.26", "N 0.44 -1.79 0.85", "B 3.76 0.00 1.10", "N 2.96 -1.19 1.22", "N 2.36 -3.42 0.38", "B 3.36 -2.41 0.66", "B -1.01 -1.50 0.74", "N -3.82 -1.19 1.07", "B -3.33 -2.43 0.64", "N -1.90 -2.59 0.51", "B -3.02 0.00 1.05", "N -1.60 0.00 0.85", "N -3.82 1.18 1.09", "B -3.33 2.43 0.67", "B -1.41 -3.92 0.20", "N -1.90 2.59 0.54", "B -1.41 3.92 0.24", "N 0.44 1.79 0.87", "B -1.01 1.50 0.76", "B 0.93 3.13 0.51", "B 3.36 2.41 0.68"]}, "run_times": ["relaxation with r²SCAN+rVV10 in our DFT code (2 atoms): 4 s on 8 vCPUs (AMD EPYC).", "starting structures, relaxed by the learned potential PET-MAD-S 1.6 (96 atoms): 117 s on 4 vCPUs (AMD EPYC).", "relaxation with r²SCAN+rVV10 in our DFT code (96 atoms): 33 s on 16 vCPUs (AMD EPYC).", "r²SCAN+rVV10 relaxations in our DFT code, with searches for lower electronic states, 13 runs (96 to 97 atoms): 25 to 312 s each on 16 vCPUs (AMD EPYC, Intel Xeon).", "a search for resting places and paths, by the learned potential PET-MAD-S 1.6 (97 atoms): 409 s on 8 vCPUs (AMD EPYC).", "r²SCAN+rVV10 climbing elastic band in our DFT code, with a search for lower electronic states at its top (97 atoms): 693 s on 16 vCPUs (AMD EPYC).", "single points in our DFT code, with searches for lower electronic states, by r²SCAN+rVV10, rev-vdW-DF2, RPBE, 5 runs (1 to 97 atoms): 37 to 230 s each on 16 vCPUs (AMD EPYC, Intel Xeon).", "HSE06+rVV10 single point in our DFT code, started from r²SCAN+rVV10's, with searches for lower electronic states, 4 runs (96 to 97 atoms): 18 to 36 s each on one H200.", "single points in our DFT code, with searches for lower electronic states, by r²SCAN+rVV10 (96 atoms): 43 s on 16 vCPUs (AMD EPYC).", "HSE06+rVV10 single point in our DFT code, started from r²SCAN+rVV10's, with searches for lower electronic states (1 atoms): 12 s on one H100.", "r²SCAN+rVV10 relaxation of the solid metal in our DFT code (1 atoms): 8 s on 8 vCPUs (AMD EPYC)."]}